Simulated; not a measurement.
{"series": "Cu adatoms on Ta(110), with a pseudomorphic cap beneath them", "what_changes": "the cap", "about": "These values are gathered from the members' own records, and the series may have further members that aren't given here. A pair of members is compared in the methods that have both. The methods disagree on it if two put it in opposite orders, each by more than any stated margin, and it's otherwise too close to tell if one is within that margin. Signs are counted likewise. A percentage is null where the mean size is within the margin. Agreement between methods doesn't show that they're right.", "quantities": [{"quantity": "barrier for hopping, in the easiest direction, in eV", "methods_and_checks": [{"for": ["none"], "about": "Plane-wave PAW in the DFT code. Sites and paths were searched on a learned potential that was corrected to each member's first method, and were converged in every semilocal one, while any hybrid's values are single points. A barrier for hopping is the highest saddle on the lowest route that was found from the adatom's lowest site to a copy of it, less that site's energy. On flat faces, mostly of metals, r²SCAN+rVV10's barriers have a median error of 26% against 87 measurements, which misses our mark of 20%."}, {"for": ["1 Ti layer", "2 Ti layers", "1 Nb layer", "2 Nb layers", "1 Mo layer", "2 Mo layers", "1 Ru layer", "1 W layer", "2 W layers"], "about": "Plane-wave PAW in the DFT code. Sites and paths were searched on a learned potential that was corrected to each member's first method, and were converged in every semilocal one, while any hybrid's values are single points. A barrier for hopping is the highest saddle on the lowest route that was found from the adatom's lowest site to a copy of it, less that site's energy. On flat faces, mostly of metals, r²SCAN+rVV10's barriers have a median error of 26% against 87 measurements, which misses our mark of 20%. No strained, capped, alloyed or partly covered metal was among them."}], "members": [{"member": "none", "r²SCAN+rVV10": 0.317, "PBEsol": 0.341, "RPBE": 0.285}, {"member": "1 Ti layer", "PBEsol": 0.213, "r²SCAN+rVV10": 0.274, "RPBE": 0.219}, {"member": "2 Ti layers", "PBEsol": 0.246, "r²SCAN+rVV10": 0.13, "RPBE": 0.187}, {"member": "1 Nb layer", "r²SCAN+rVV10": 0.269, "PBEsol": 0.288, "RPBE": 0.243}, {"member": "2 Nb layers", "r²SCAN+rVV10": 0.262, "PBEsol": 0.283, "RPBE": 0.237}, {"member": "1 Mo layer", "r²SCAN+rVV10": 0.29, "PBEsol": 0.308, "RPBE": 0.244}, {"member": "2 Mo layers", "r²SCAN+rVV10": 0.32, "PBEsol": 0.327, "RPBE": 0.256}, {"member": "1 Ru layer", "note": "Its own record lists a doubt.", "PBEsol": 0.633, "r²SCAN+rVV10": 0.663, "RPBE": 0.565}, {"member": "1 W layer", "r²SCAN+rVV10": 0.35, "PBEsol": 0.364, "RPBE": 0.29}, {"member": "2 W layers", "r²SCAN+rVV10": 0.37, "PBEsol": 0.371, "RPBE": 0.295}], "agreement": {"margin": 0.02, "all methods": {"on_each_member's_sign": {"agree": 10, "disagree": 0}, "on_each_pair's_order": {"agree": 31, "disagree": 1, "too_close_to_tell": 13}}, "PBEsol against r²SCAN+rVV10": {"on_each_member's_sign": {"agree": 10, "disagree": 0}, "on_each_pair's_order": {"agree": 36, "disagree": 1, "too_close_to_tell": 8}, "mean_difference": 0.0129, "mean_absolute_difference_as_percent_of_the_mean_size": 9.6, "mean_absolute_difference_in_changes_between_members_as_percent_of_their_mean_size": 34.5}, "RPBE against r²SCAN+rVV10": {"on_each_member's_sign": {"agree": 10, "disagree": 0}, "on_each_pair's_order": {"agree": 32, "disagree": 0, "too_close_to_tell": 13}, "mean_difference": -0.0424, "mean_absolute_difference_as_percent_of_the_mean_size": 16.6, "mean_absolute_difference_in_changes_between_members_as_percent_of_their_mean_size": 33.1}}}, {"quantity": "adsorption energy, in eV", "methods_and_checks": ["Plane-wave PAW in the DFT code. Sites and paths were searched on a learned potential that was corrected to each member's first method, and were converged in every semilocal one, while any hybrid's values are single points. An adsorption energy is from the clean slab and the free atom, and is negative where the atom binds. Against 26 measured adsorption energies of metal atoms, nearly all on metals, r²SCAN+rVV10's median error is 26% (0.53 eV; always guessing the measured median gives 15%), and it binds too strongly in 21. That misses our mark of 10%."], "members": [{"member": "none", "r²SCAN+rVV10": -4.114, "PBEsol": -4.018, "RPBE": -3.279}, {"member": "1 Ti layer", "PBEsol": -3.821, "r²SCAN+rVV10": -3.697, "RPBE": -3.03}, {"member": "2 Ti layers", "PBEsol": -3.913, "r²SCAN+rVV10": -3.802, "RPBE": -3.108}, {"member": "1 Cu layer", "note": "Its own record lists a doubt, and the adatom is only metastable on the surface. In PBEsol its slab has a lower, reconstructed top layer, from which any adsorption energy counts.", "r²SCAN+rVV10": -4.052, "PBEsol": -3.956, "RPBE": -2.724}, {"member": "1 Nb layer", "r²SCAN+rVV10": -3.734, "PBEsol": -3.69, "RPBE": -2.976}, {"member": "2 Nb layers", "r²SCAN+rVV10": -3.759, "PBEsol": -3.734, "RPBE": -2.987}, {"member": "1 Mo layer", "r²SCAN+rVV10": -3.607, "PBEsol": -3.596, "RPBE": -2.801}, {"member": "2 Mo layers", "r²SCAN+rVV10": -3.69, "PBEsol": -3.67, "RPBE": -2.862}, {"member": "1 Ru layer", "note": "Its own record lists a doubt.", "PBEsol": -3.888, "r²SCAN+rVV10": -3.82, "RPBE": -2.807}, {"member": "1 W layer", "r²SCAN+rVV10": -3.862, "PBEsol": -3.82, "RPBE": -3.017}, {"member": "2 W layers", "r²SCAN+rVV10": -3.884, "PBEsol": -3.827, "RPBE": -3.028}], "agreement": {"margin": 0.02, "all methods": {"on_each_member's_sign": {"agree": 11, "disagree": 0}, "on_each_pair's_order": {"agree": 28, "disagree": 19, "too_close_to_tell": 8}}, "PBEsol against r²SCAN+rVV10": {"on_each_member's_sign": {"agree": 11, "disagree": 0}, "on_each_pair's_order": {"agree": 43, "disagree": 6, "too_close_to_tell": 6}, "mean_difference": 0.008, "mean_absolute_difference_as_percent_of_the_mean_size": 1.7, "mean_absolute_difference_in_changes_between_members_as_percent_of_their_mean_size": 49.2}, "RPBE against r²SCAN+rVV10": {"on_each_member's_sign": {"agree": 11, "disagree": 0}, "on_each_pair's_order": {"agree": 31, "disagree": 17, "too_close_to_tell": 7}, "mean_difference": 0.855, "mean_absolute_difference_as_percent_of_the_mean_size": 22.4, "mean_absolute_difference_in_changes_between_members_as_percent_of_their_mean_size": 103.9}}}]}